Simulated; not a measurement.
{"formula": "Ba2HTeF", "space_group": "I-4m2", "property": "relaxed structure and formation energy", "method": {"name": "r²SCAN+rVV10", "program": "dft"}, "notes": ["A learned potential took the relaxation's first steps, and DFT finished it. No distortion of lower symmetry was looked for, except any that an order of spins or orbitals brings, so the crystal may be unstable against one.", "The values with spin–orbit coupling rest on a further run, with no atom moved. All the others leave it out.", "The hull is built from a list of measured and predicted phases of these elements, in the same method. Most of those were relaxed by a learned potential and then loosely by DFT, which in a few left the potential's cell as it was.", "The formation energy leaves out zero-point energy, which matters with so much hydrogen.", "The formation energy is relative to bcc Ba, H₂ molecules, trigonal Te and F₂ molecules.", "Our list of phases has no other structure of this formula, so none was compared.", "The gap in r²SCAN+rVV10 is typically 20 to 30% too narrow, by our tests.", "With spin–orbit coupling a gap in r²SCAN+rVV10 is usually too narrow, so it needn't be nearer the real one than the gap without."], "values": {"formation_energy_eV_per_atom": -2.325, "energy_above_hull_meV_per_atom": 0, "cohesive_energy_eV_per_atom": 4.36, "band_gap_eV": 2.2, "gap_is_direct": true, "least_direct_gap_eV": 2.2, "density_g_per_cm3": 5.33, "volume_Å3_per_atom": 26.32, "magnetic_order": "none", "formation_energy_with_spin_orbit_eV_per_atom": -2.323, "band_gap_with_spin_orbit_eV": 1.96, "least_direct_gap_with_spin_orbit_eV": 1.96, "dimensions_of_bonding": 3, "is_polar": false, "nearest_neighbours_Å": {"Ba–F": 2.64, "Ba–H": 2.64, "Ba–Te": 3.66}, "neighbours": {"Ba": "2 H at 2.64 Å, 2 F at 2.64 Å (F–Ba–F 112°) and 4 Te at 3.66 Å [BaH₂F₂Te₄ square antiprism]", "H": "4 Ba at 2.64 Å", "Te": "8 Ba at 3.66 Å", "F": "4 Ba at 2.64 Å"}, "shortest_distances_of_other_pairs_Å": {"Ba–Ba": 3.93}, "lowest_mixture_of_other_formulas": [{"formula": "Ba2TeF2", "space_group": "I4/mmm", "share_of_atoms": 0.5, "formation_energy_eV_per_atom": -3.399, "structure_is_from": "Alexandria"}, {"formula": "Ba2H2Te", "space_group": "I4/mmm", "share_of_atoms": 0.5, "formation_energy_eV_per_atom": -1.25, "structure_is_from": "Alexandria"}], "energy_above_that_mixture_meV_per_atom": -1}, "structure": {"cell": {"a": 4.375, "c": 13.754}, "sites": [["Ba", "4e", 0, 0, 0.3572], ["H", "2c", 0, 0.5, 0.25], ["Te", "2a", 0, 0, 0], ["F", "2d", 0, 0.5, 0.75]], "relaxed_in": "r²SCAN+rVV10", "before_relaxation": {"source": "a calculated one from the Alexandria database", "space_group": "I-4m2", "cell": {"a": 4.416, "c": 14.127}, "sites": [["Ba", "4e", 0, 0, 0.3573], ["H", "2c", 0, 0.5, 0.25], ["Te", "2a", 0, 0, 0], ["F", "2d", 0, 0.5, 0.75]]}}, "notes_on_the_results": {"notes": ["Through its 2 H, 4 Te and 2 F, Ba shares faces with 5 Ba, edges with 8 Ba, and corners with 8 Ba.", "No moments survive from a start with parallel spins.", "The band gap is direct, at the zone-boundary point k = (0, 0, 1). Here k is in the reciprocal axes of the conventional cell."], "on_the_method": {"known_error": "On compounds with a large volume per atom in our tests, it missed measured formation enthalpies by 0.06 eV per atom and volumes by 1.7% on average. Its competing phases and elements may have used any of our builds. Put on one zero, their energies agreed within 0.13 meV per atom in nine of ten, but about one magnetic run in fifty ended in another state."}}, "run_times": {"relaxation_and_ground_state": ["The learned potential PET-MAD, first guess at the structure, which DFT may not use (5 atoms): 10 s on 4 vCPUs (AMD EPYC).", "r²SCAN+rVV10 single point, 3 runs (5 atoms): from 8 s (75 k-points) to 14 s (288 k-points) on 4 vCPUs (Intel Xeon), summing to 35 s.", "r²SCAN+rVV10 relaxation (5 atoms, 64 k-points, 5 steps): 15 s on 4 vCPUs (Intel Xeon).", "r²SCAN+rVV10 single point with band energies, 6 runs (5 atoms, 64 k-points): from 6 s (bands at 6 k-points) to 15 s (bands at 55 k-points) on 4 vCPUs (Intel Xeon), summing to 56 s.", "r²SCAN+rVV10+SOC single point with band energies (5 atoms, 75 k-points, bands at 8 k-points): 14 s on 4 vCPUs (Intel Xeon).", "r²SCAN+rVV10+SOC single point with band energies (5 atoms, 75 k-points, with a search for the band edges over many further k-points): 14 s on 16 vCPUs (Intel Xeon).", "Together these used 12 vCPU-minutes."]}}